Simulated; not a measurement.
{"title": "Co-reactant's ligand exchange, on α-cristobalite SiO₂(101) with 4.9 single silanols per nm²: first Si(NCO)₄ binds at O–H and loses NCO as HNCO; and in this step NH₃ replaces the grafted group's NCO with NH₂, releasing HNCO", "sort": "co-reactant's ligand exchange", "process": "Steps of this sort occur in a co-reactant's half-cycle of atomic layer deposition. These molecules and this surface are one of many combinations that were calculated for comparison, and need not be a working process.", "equation": "O–Si(NCO)₃* + NH₃ → O–Si(NCO)₂(NH₂)* + HNCO", "notation": "A star marks what is bound to the surface. The atoms before a grafted atom count the surface's hydrogens that its ligands have taken, and it may be bonded to more. NCO is isocyanato.", "surface": "α-cristobalite SiO₂(101) with 4.9 single silanols per nm², carrying the product of O–H* + Si(NCO)₄ → O–Si(NCO)₃* + HNCO. As first prepared, its Si atom was bonded to one O of the face's own", "molecules": ["Si(NCO)₄, tetrakis(isocyanato)silane", "NH₃, ammonia", "HNCO, isocyanic acid"], "series": [{"series": "on several surfaces: first Si(NCO)₄ binds at X–H and loses NCO as HNCO; and in this step NH₃ replaces the grafted group's NCO with NH₂, releasing HNCO", "what_changes": "the surface", "here": "α-cristobalite SiO₂(101) with 4.9 single silanols per nm²"}, {"series": "on α-cristobalite SiO₂(101) with 4.9 single silanols per nm²: first SiL₄ binds at O–H and loses L as HL; and in this step NH₃ replaces the grafted group's L with NH₂, releasing HL", "what_changes": "the ligand L", "here": "NCO"}, {"series": "on α-cristobalite SiO₂(101) with 4.9 single silanols per nm²: first Si(NCO)₄ binds at O–H and loses NCO as HNCO; and in this step HY replaces the grafted group's NCO with Y, releasing HNCO", "what_changes": "the molecule HY", "here": "NH₃"}], "method": {"slab": "The slab was cut from the bulk crystal, with two sheets of tetrahedra. Its lowest layers are held at the bulk's places, and their cut bonds are capped with H. Its top was annealed with the learned potential PET-MAD-S 1.6, and r²SCAN+rVV10 then chose among several forms. The cell has r²SCAN+rVV10's own lattice constants. For this record DFT relaxed all but the 40 held atoms of the slab's 121 (Si₃₃C₃H₁₅N₃O₆₇), in a periodic cell of 12.86 by 12.86 Å at 99° (1.63 nm²) that is 25 Å high. Any DFT that went into making the slab beforehand, as for its lattice constants, was done in our DFT code, another plane-wave PAW code.", "dft": "Plane-wave PAW DFT in VASP 6.6.1, with a cutoff of 500 eV, the Γ point alone, Gaussian smearing of 0.01 eV and a dipole correction. Each gas is one molecule in a box, at the same cutoff. The PAW datasets are VASP's C_GW_new, H_GW, N_GW_new, O_GW_new and Si, whose projectors are applied in real space on slabs. Structures were converged on r²SCAN+rVV10's own forces, to 0.03 eV/Å unless a doubt says otherwise, by our optimiser, in which a learned potential only chooses the next point. Each energy is then a single point from a fresh start, with its total moment held at a whole number. Where a closed shell on a slab had orbitals that polarise easily, or a narrow gap, a start with opposed moments was tried too, and a triplet if that won, if the gap was narrow or, in r²SCAN+rVV10, if one atom had filled and empty levels close together. A molecule with a small gap was tried at other total moments. Other methods began from r²SCAN+rVV10's moments, and on a slab kept an open shell's total. The lowest state is given, and that search can miss a lower one. The values in HSE06-D3(BJ), rev-vdW-DF2 and RPBE are such single points on r²SCAN+rVV10's structures, and not those methods' own minima or saddles. RPBE has no dispersion term, so can put a state that dispersion binds, as it does a large adsorbed molecule, far too high. Short launches in RPBE start each run, seed its spins, and print the charges of r²SCAN+rVV10's orbitals, which they then hold still. Their energies and forces, of which VASP can warn, aren't used.", "search": "Paths were searched with the potential PET-MAD (PET-MAD-S 1.6, learned from r²SCAN without spin), with D3(BJ) added. From 9 choices of reacting atoms it relaxed 224 poses with the bonds half made, tried to climb from 32 of them to saddles, and drove the bonds from 20 other starts, and found 31 paths, repeats included. The choices were of these sorts: at the grafted Si, with the molecule's hydrogen going straight to the NCO; at the grafted Si, with the molecule's proton passed on by an OH bonded to one Si. A second learned potential made 188 further searches for saddles and relaxed 200 poses of the adsorbed gas. The path that is given began as the second potential's proposal. 8 of the lowest paths were then tried in DFT. The record gives one that runs downhill from the gas if there is one, and otherwise the lowest, preferring those without side reactions. Each saddle has a negative curvature in DFT, and was followed down on both sides. A lower path, or another reaction altogether, may exist. Any barrier between the gas and the path's start wasn't searched for in DFT.", "zero_point_terms": "They are harmonic, from the vibrations of 14 atoms at and around the reacting bonds, with all the others held. Each is for r²SCAN+rVV10's own states, and needn't suit a method whose value is between others. DFT's are from central differences of 0.03 Å, which soften the turning of an X–H, so that a free H₂'s or HF's reads up to about 200i cm⁻¹. "}, "known_errors": ["This sort of step missed our check against measurements. Against 4 measured apparent activation energies, of silanes with silica's OH and of water with Al–CH₃, with zero-point terms added, r²SCAN+rVV10 was off by 0.27 eV on average (31% of their mean size), and too low in 2. On the same structures the error was 0.26 eV (30%) in HSE06-D3(BJ), 0.28 eV (33%) in rev-vdW-DF2, 0.48 eV (56%) in RPBE. Of 5 differences over 0.3 eV between those cases, r²SCAN+rVV10 had the right sign in 3, and was off by 0.45 eV (55%) on average. One reference was measured in supercritical CO₂, and one is our slope through two measured rates. No barrier of a metal precursor, or on a nitride, was checked. As a rough test of energies, one molecule's ligand exchanges in r²SCAN+rVV10 released this share of a whole cycle's measured heat, which includes the film's condensation: 72% for Al₂O₃. These checks, and any counts of repeated searches, are from calculations in our DFT code, another code. On our DFT code's structures for 81 cases, VASP's barriers and energies differed from that code's by a mean 0.016 eV in r²SCAN+rVV10 (1.4% of their mean size), by 0.009 eV or less in HSE06-D3(BJ) and RPBE (under 1%), and by 0.031 eV in rev-vdW-DF2 (3%). In the 38 quickest of 64 cases that were repeated whole, r²SCAN+rVV10's values differed by a median 0.013 eV (1%). But three of those searches ended with another path or site, and had values up to fourfold, or 1.5 eV, apart.", "In 97 random steps of this kind, searched with one potential, a second search with twice the tries found a path more than 0.1 eV lower, or one with no barrier, in 16, where barriers averaged 0.9 eV. Three slower ones hadn't ended, and neither search can find a mechanism that wasn't among its routes.", "In our DFT code, a finer k-mesh moved barriers and reaction energies by under 0.01 eV on average (under 1%), and by 0.17 eV at most.", "Energies are electronic ones, extrapolated to no smearing, with no zero-point, thermal or entropy terms and no spin–orbit coupling. They hold for this slab and coverage, and the slab's size wasn't varied for this case."], "doubts": ["Some of these results are doubtful; see the notes after them."], "reacting_bonds": {"site_and_mechanism": "at the grafted Si, with the molecule's proton passed on by an OH bonded to one Si", "bonds_to_form": ["Si112–N122", "H123–O100", "H103–N121"], "bonds_to_break": ["N122–H123", "O100–H103", "Si112–N121"]}, "outcome": "Three saddles were found on the path. The path's largest rise is from the adsorbed complex to the products apart.", "values": [{"quantity": "barrier", "definition": "The energy of saddle 2 less that of the adsorbed complex. It's the path's largest rise from a minimum to a later saddle. The path itself starts 0.28 eV above the latter, and no barrier between those two was calculated. The barrier leaves out saddle 3, since intermediate 3 already has the bonding of the path's end, but for which of some like atoms is which.", "eV": {"r²SCAN+rVV10": 1.02, "HSE06-D3(BJ)": 1.07, "rev-vdW-DF2": 1.02, "RPBE": 1.01}, "agreement": "The slab's 3 methods with dispersion span 0.05 eV, or 5% of r²SCAN+rVV10's value.", "zero_point_term_to_add_eV": {"r²SCAN+rVV10": -0.07}}, {"quantity": "saddle's energy from the gas", "definition": "The energy of saddle 2 less that of the reactants apart. It's negative where the saddle lies below the gas's level.", "eV": {"r²SCAN+rVV10": 0.27, "HSE06-D3(BJ)": 0.36, "rev-vdW-DF2": 0.29, "RPBE": 0.93}, "agreement": "The slab's 3 methods with dispersion agree on the sign, and span 0.09 eV, or 33% of r²SCAN+rVV10's value. RPBE, without dispersion, has the same sign as r²SCAN+rVV10.", "zero_point_term_to_add_eV": {"r²SCAN+rVV10": 0.1}}, {"quantity": "reverse barrier", "definition": "The energy of saddle 2 less that of the path's end. It's the largest such rise on the way back from the path's end.", "eV": {"r²SCAN+rVV10": 0.58, "HSE06-D3(BJ)": 0.69, "rev-vdW-DF2": 0.6, "RPBE": 0.91}, "agreement": "The slab's 3 methods with dispersion span 0.11 eV, or 19% of r²SCAN+rVV10's value.", "zero_point_term_to_add_eV": {"r²SCAN+rVV10": 0.04}}, {"quantity": "largest rise", "definition": "Each method's own largest rise from one state to a later one, between the reactants and the products, among the states that it calculated, but for saddle 3. In r²SCAN+rVV10 it's from the adsorbed complex to the products apart.", "eV": {"r²SCAN+rVV10": 1.12, "HSE06-D3(BJ)": 1.07, "rev-vdW-DF2": 1.04, "RPBE": 1.01}, "agreement": "The slab's 3 methods with dispersion span 0.08 eV, or 7% of r²SCAN+rVV10's value.", "zero_point_term_to_add_eV": {"r²SCAN+rVV10": -0.17}}, {"quantity": "adsorption energy", "definition": "The energy of the adsorbed complex less that of the reactants apart. It's negative where the gas binds. In that state Si112–N122 formed already, though none of the step's bonds has parted. Only places near the reacting sites were searched.", "eV": {"r²SCAN+rVV10": -0.74, "HSE06-D3(BJ)": -0.72, "rev-vdW-DF2": -0.72, "RPBE": -0.08}, "agreement": "The slab's 3 methods with dispersion agree on the sign, and span 0.02 eV, or 3% of r²SCAN+rVV10's value. RPBE, without dispersion, has the same sign as r²SCAN+rVV10.", "zero_point_term_to_add_eV": {"r²SCAN+rVV10": 0.17}}, {"quantity": "reaction energy", "definition": "The energy of the products apart less that of the reactants apart. It's negative where the step releases energy. The surface after was relaxed from this path's end, and may not be in its lowest form.", "eV": {"r²SCAN+rVV10": 0.37, "HSE06-D3(BJ)": 0.34, "rev-vdW-DF2": 0.32, "RPBE": 0.2}, "agreement": "The slab's 3 methods with dispersion agree on the sign, and span 0.05 eV, or 14% of r²SCAN+rVV10's value. RPBE, without dispersion, has the same sign as r²SCAN+rVV10.", "zero_point_term_to_add_eV": {"r²SCAN+rVV10": -0.01}}, {"quantity": "reaction energy to the lowest product found", "definition": "The same equation's energy, to the lowest product of a separate search over sites and conformers, which a learned potential proposed and DFT relaxed. No path to that product was calculated. This case's series take this value. Its route or site, before it relaxed: at the grafted Si, with the molecule's proton passed on by an OH bonded to one Si. In it O105 is bonded to H123 and Si82; Si112 is bonded to O98, N122, N121 and N118; N122 is bonded to H124, H125 and Si112; H123 is bonded to O105.", "eV": {"r²SCAN+rVV10": 0.1, "HSE06-D3(BJ)": 0.12, "rev-vdW-DF2": 0.05, "RPBE": 0.03}, "agreement": "The slab's 3 methods with dispersion agree on the sign, and span 0.07 eV."}, {"quantity": "reaction energy before anything leaves", "definition": "The energy of the path's end less that of the reactants apart.", "eV": {"r²SCAN+rVV10": -0.31, "HSE06-D3(BJ)": -0.33, "rev-vdW-DF2": -0.3, "RPBE": 0.01}, "agreement": "The slab's 3 methods with dispersion agree on the sign, and span 0.03 eV, or 10% of r²SCAN+rVV10's value.", "zero_point_term_to_add_eV": {"r²SCAN+rVV10": 0.06}}, {"quantity": "desorption energy of what leaves", "definition": "The energy of the products apart less that of the path's end. It includes the surface's relaxation afterwards, and no barrier to it was searched for.", "eV": {"r²SCAN+rVV10": 0.68, "HSE06-D3(BJ)": 0.67, "rev-vdW-DF2": 0.62, "RPBE": 0.19}, "agreement": "The slab's 3 methods with dispersion agree on the sign, and span 0.06 eV, or 9% of r²SCAN+rVV10's value. RPBE, without dispersion, has the same sign as r²SCAN+rVV10.", "zero_point_term_to_add_eV": {"r²SCAN+rVV10": -0.06}}], "rate_constants": {"about": "log₁₀ of rates in s⁻¹ over one saddle at one site, by harmonic transition-state theory. Each takes its method's energies, and r²SCAN+rVV10's quantum vibrations of the atoms that the zero-point terms cover, with those under 50 cm⁻¹ raised to that. The spread is that of the methods with dispersion. It isn't the whole error, since tunnelling, other paths, anharmonic motion and the other atoms' entropy are left out. None is given where a barrier is too low for the theory, or from a molecule that the method binds by under 3kT. They haven't been checked against measurements, and aren't rates of growth or etching.", "tables": [{"of": "From the gas over saddle 2. It's for a free site and an ideal gas at 1 Torr, and holds while adsorbed molecules mostly desorb again. None is given where they would mostly fill the site.", "rates": [{"celsius": 100, "log10_per_second": {"r²SCAN+rVV10": -3.0, "HSE06-D3(BJ)": -4.1, "rev-vdW-DF2": -3.3, "RPBE": -11.8}, "spread_in_decades": 1.1}, {"celsius": 200, "log10_per_second": {"r²SCAN+rVV10": -2.0, "HSE06-D3(BJ)": -2.9, "rev-vdW-DF2": -2.2, "RPBE": -9.0}, "spread_in_decades": 0.9}, {"celsius": 300, "log10_per_second": {"r²SCAN+rVV10": -1.3, "HSE06-D3(BJ)": -2.1, "rev-vdW-DF2": -1.5, "RPBE": -7.1}, "spread_in_decades": 0.8}, {"celsius": 400, "log10_per_second": {"r²SCAN+rVV10": -0.8, "HSE06-D3(BJ)": -1.5, "rev-vdW-DF2": -1.0, "RPBE": -5.8}, "spread_in_decades": 0.7}]}, {"of": "From the adsorbed complex over saddle 2. The molecule can desorb instead, so this doesn't rank gases by how readily they react.", "rates": [{"celsius": 100, "log10_per_second": {"r²SCAN+rVV10": 0.1, "HSE06-D3(BJ)": -0.7, "rev-vdW-DF2": 0.1, "RPBE": null}, "spread_in_decades": 0.8}, {"celsius": 200, "log10_per_second": {"r²SCAN+rVV10": 2.9, "HSE06-D3(BJ)": 2.3, "rev-vdW-DF2": 2.9, "RPBE": null}, "spread_in_decades": 0.6}, {"celsius": 300, "log10_per_second": {"r²SCAN+rVV10": 4.7, "HSE06-D3(BJ)": 4.2, "rev-vdW-DF2": 4.7, "RPBE": null}, "spread_in_decades": 0.5}, {"celsius": 400, "log10_per_second": {"r²SCAN+rVV10": 6.0, "HSE06-D3(BJ)": 5.6, "rev-vdW-DF2": 6.0, "RPBE": null}, "spread_in_decades": 0.4}]}, {"of": "Backwards from the path's end over saddle 2. The molecule can desorb instead, so this doesn't rank gases by how readily they react.", "rates": [{"celsius": 100, "log10_per_second": {"r²SCAN+rVV10": 3.9, "HSE06-D3(BJ)": 2.5, "rev-vdW-DF2": 3.7, "RPBE": -0.6}, "spread_in_decades": 1.4}, {"celsius": 200, "log10_per_second": {"r²SCAN+rVV10": 5.7, "HSE06-D3(BJ)": 4.6, "rev-vdW-DF2": 5.5, "RPBE": 2.1}, "spread_in_decades": 1.1}, {"celsius": 300, "log10_per_second": {"r²SCAN+rVV10": 6.9, "HSE06-D3(BJ)": 5.9, "rev-vdW-DF2": 6.7, "RPBE": null}, "spread_in_decades": 1.0}, {"celsius": 400, "log10_per_second": {"r²SCAN+rVV10": 7.7, "HSE06-D3(BJ)": 6.9, "rev-vdW-DF2": 7.6, "RPBE": null}, "spread_in_decades": 0.8}]}]}, "notes": ["The search met a form of the surface 0.03 eV below the one that it began from, and energies count from the lower. A state that doesn't share that form may be too high by about as much.", "Where two minima follow each other on the path, the saddle between them wasn't located. They can differ in conformation or in bonding.", "HSE06-D3(BJ)'s exact exchange is on VASP's coarser grid (PRECFOCK = Fast). "], "states": {"about": "All of these are r²SCAN+rVV10's, unless a key names another method. An atom's number is its place in the cell, and a bonded neighbour is any atom within about 1.3 times the sum of the covalent radii, which at a saddle can be a mere contact. Energies count from the surface before the step, with any arriving gas far away. An imaginary wavenumber is from DFT's curvature along a direction that the optimiser's model gave, so its size is roughly a lower limit. Stiff vibrations are the harmonic ones above 1300 cm⁻¹, of the atoms around the reacting bonds alone. A slab's gap and edges are those of the whole thin slab at its k-points, surface states and underside included, so they aren't the material's own. Where a molecule has no bound empty level, its LUMO is a state of its box. The dipole is the whole cell's, and is positive where its positive end is on top. Bader's charges are from VASP's smooth valence density, in basins that critic2 found, and in tests lay up to 0.23 e from those of our DFT code (about 6% of Si's, and 10% of H's). ", "in_order": [{"state": "the surface before the step", "is": "a minimum", "lengths_Å": {"H103–N121": 3.73, "O100–H103": 0.97, "Si112–N121": 1.69}, "stiff_vibrations_per_cm": [1477, 1485, 1528, 2380, 3702], "bonded_neighbours_Å": {"O100": "H103 0.97, Si76 1.63", "H103": "O100 0.97", "Si112": "O98 1.60, N115 1.69, N121 1.69, N118 1.70", "N121": "C120 1.20, Si112 1.69"}, "bader_charges_e": {"O100": -1.51, "H103": 0.71, "Si112": 3.21, "N121": -1.73}, "gap_eV": {"r²SCAN+rVV10": 6.59, "HSE06-D3(BJ)": 7.57}, "band_edges_from_the_vacuum_eV": {"r²SCAN+rVV10": {"highest_filled": -7.99, "lowest_empty": -1.39}, "HSE06-D3(BJ)": {"highest_filled": -8.79, "lowest_empty": -1.21}}, "dipole_e_Å": 0.09}, {"state": "the arriving gas", "is": "a molecule of NH₃", "lengths_Å": {"N122–H123": 1.01}, "stiff_vibrations_per_cm": [1663, 1665, 3449, 3570, 3574], "bonded_neighbours_Å": {"N122": "H124 1.01, H123 1.01, H125 1.01", "H123": "N122 1.01"}, "bader_charges_e": {"N122": -1.23, "H123": 0.41}, "homo_lumo_gap_eV": {"r²SCAN+rVV10": 6.21, "HSE06-D3(BJ)": 6.75}}, {"state": "the adsorbed complex", "is": "a minimum off the path, the lowest that was found with the gas whole, which may lie at another site", "energy_eV": -0.74, "lengths_Å": {"N122–H123": 1.03, "N122–Si112": 1.97, "H123–O104": 1.96}, "bonded_neighbours_Å": {"O104": "H108 0.97, Si81 1.63", "Si112": "O98 1.64, N118 1.74, N115 1.75, N121 1.79, N122 1.97", "N122": "H125 1.02, H124 1.03, H123 1.03, Si112 1.97", "H123": "N122 1.03"}, "bader_charges_e": {"O104": -1.48, "Si112": 3.21, "N122": -1.43, "H123": 0.52, "sum over the atoms from the gas": 0.06}, "gap_eV": {"r²SCAN+rVV10": 5.85, "HSE06-D3(BJ)": 6.71}, "dipole_e_Å": 0.21}, {"state": "the path's start", "is": "a minimum", "energy_eV": -0.47, "lengths_Å": {"Si112–N122": 4.24, "H123–O100": 2.12, "H103–N121": 4.71, "N122–H123": 1.02, "O100–H103": 0.96, "Si112–N121": 1.71}}, {"state": "saddle 1", "is": "a saddle", "energy_eV": -0.03, "lengths_Å": {"Si112–N122": 3.07, "H123–O100": 2.27, "H103–N121": 6.29, "N122–H123": 1.02, "O100–H103": 0.96, "Si112–N121": 1.71}, "angles_deg": {"H123–N122–Si112": 131, "N121–Si112–N122": 71, "N122–H123–O100": 161, "H103–O100–H123": 121, "O100–H103–N121": 29, "Si112–N121–H103": 89}, "bonded_neighbours_Å": {"O100": "H103 0.96, Si76 1.64", "H103": "O100 0.96", "Si112": "O98 1.61, N115 1.68, N121 1.71, N118 1.72", "N121": "C120 1.19, Si112 1.71", "N122": "H124 1.02, H125 1.02, H123 1.02", "H123": "N122 1.02"}, "bader_charges_e": {"O100": -1.48, "H103": 0.67, "Si112": 3.2, "N121": -1.73, "N122": -1.28, "H123": 0.44}, "gap_eV": {"r²SCAN+rVV10": 5.21, "HSE06-D3(BJ)": 6.19}, "dipole_e_Å": 0.01}, {"state": "intermediate 1", "is": "a minimum", "energy_eV": -0.48, "lengths_Å": {"Si112–N122": 1.98, "H123–O100": 2.4, "H103–N121": 5.63, "N122–H123": 1.02, "O100–H103": 0.96, "Si112–N121": 1.76}}, {"state": "intermediate 2", "is": "a minimum", "energy_eV": -0.45, "lengths_Å": {"Si112–N122": 1.98, "H123–O100": 2.87, "H103–N121": 6.1, "N122–H123": 1.03, "O100–H103": 0.96, "Si112–N121": 1.76}}, {"state": "saddle 2", "is": "a saddle", "energy_eV": 0.27, "lengths_Å": {"Si112–N122": 1.84, "H123–O100": 2.55, "H103–N121": 5.7, "N122–H123": 1.03, "O100–H103": 0.96, "Si112–N121": 2.53}, "angles_deg": {"H123–N122–Si112": 110, "N121–Si112–N122": 72, "N122–H123–O100": 120, "H103–O100–H123": 118, "O100–H103–N121": 22, "Si112–N121–H103": 72}, "bonded_neighbours_Å": {"O100": "H103 0.96, Si76 1.63", "H103": "O100 0.96", "Si112": "O98 1.59, N118 1.69, N115 1.73, N122 1.84", "N121": "C120 1.19", "N122": "H125 1.02, H124 1.03, H123 1.03, Si112 1.84", "H123": "N122 1.03"}, "bader_charges_e": {"O100": -1.48, "H103": 0.68, "Si112": 3.16, "N121": -1.52, "N122": -1.54, "H123": 0.54}, "gap_eV": {"r²SCAN+rVV10": 5.15, "HSE06-D3(BJ)": 5.92}, "dipole_e_Å": 0.2}, {"state": "intermediate 3", "is": "a minimum", "energy_eV": -0.15, "lengths_Å": {"Si112–N122": 1.71, "H123–O100": 2.45, "H103–N121": 6.06, "N122–H123": 1.02, "O100–H103": 0.96, "Si112–N121": 3.65}, "other_bonds_since_the_reactants": "N121–H124 formed, and N122–H124 parted"}, {"state": "intermediate 4", "is": "a minimum", "energy_eV": 0.15, "lengths_Å": {"Si112–N122": 1.8, "H123–O100": 1.68, "H103–N121": 1.53, "N122–H123": 1.06, "O100–H103": 1.05, "Si112–N121": 6.17}}, {"state": "saddle 3", "is": "a saddle", "energy_eV": 0.18, "lengths_Å": {"Si112–N122": 1.79, "H123–O100": 1.5, "H103–N121": 1.25, "N122–H123": 1.11, "O100–H103": 1.24, "Si112–N121": 5.95}, "angles_deg": {"H123–N122–Si112": 124, "N121–Si112–N122": 29, "N122–H123–O100": 164, "H103–O100–H123": 123, "O100–H103–N121": 176, "Si112–N121–H103": 30}, "imaginary_wavenumber_per_cm": 384, "bonded_neighbours_Å": {"O100": "H103 1.24, Si76 1.60", "H103": "O100 1.24, N121 1.25", "Si112": "O98 1.60, N118 1.67, N115 1.69, N122 1.79", "N121": "C120 1.20, H103 1.25", "N122": "H124 1.02, H125 1.05, H123 1.11, Si112 1.79", "H123": "N122 1.11"}, "bader_charges_e": {"O100": -1.48, "H103": 0.62, "Si112": 3.18, "N121": -1.49, "N122": -1.63, "H123": 0.59}, "gap_eV": {"r²SCAN+rVV10": 5.36, "HSE06-D3(BJ)": 6.14}, "dipole_e_Å": 0.22}, {"state": "the path's end", "is": "a minimum", "energy_eV": -0.31, "lengths_Å": {"Si112–N122": 1.71, "H123–O100": 0.99, "H103–N121": 1.03, "N122–H123": 1.86, "O100–H103": 1.81, "Si112–N121": 6.37}, "bonded_neighbours_Å": {"O100": "H123 0.99, Si76 1.63", "H103": "N121 1.03", "Si112": "O98 1.61, N118 1.70, N115 1.71, N122 1.71", "N121": "H103 1.03, C120 1.21", "N122": "H124 1.01, H125 1.02, Si112 1.71", "H123": "O100 0.99"}, "bader_charges_e": {"O100": -1.5, "H103": 0.61, "Si112": 3.18, "N121": -1.49, "N122": -1.7, "H123": 0.68}, "gap_eV": {"r²SCAN+rVV10": 6.2, "HSE06-D3(BJ)": 7.01}, "dipole_e_Å": 0.25}, {"state": "the surface after the step", "is": "a minimum", "lengths_Å": {"Si112–N122": 1.7, "H123–O100": 0.98, "N122–H123": 1.94}, "stiff_vibrations_per_cm": [1475, 1541, 1576, 3365, 3467, 3558], "bonded_neighbours_Å": {"O100": "H123 0.98, Si76 1.61", "Si112": "O98 1.61, N118 1.70, N122 1.70, N115 1.72", "N122": "H124 1.01, H125 1.02, Si112 1.70", "H123": "O100 0.98"}, "bader_charges_e": {"O100": -1.49, "Si112": 3.18, "N122": -1.7, "H123": 0.67}, "gap_eV": {"r²SCAN+rVV10": 6.17, "HSE06-D3(BJ)": 6.98}, "band_edges_from_the_vacuum_eV": {"r²SCAN+rVV10": {"highest_filled": -7.3, "lowest_empty": -1.13}, "HSE06-D3(BJ)": {"highest_filled": -8.05, "lowest_empty": -1.07}}, "dipole_e_Å": 0.4}, {"state": "the leaving gas", "is": "a molecule of CHNO", "lengths_Å": {"H103–N121": 1.01}, "stiff_vibrations_per_cm": [1331, 2338, 3650], "bonded_neighbours_Å": {"H103": "N121 1.01", "N121": "H103 1.01, C120 1.21"}, "bader_charges_e": {"H103": 0.52, "N121": -1.43}, "homo_lumo_gap_eV": {"r²SCAN+rVV10": 6.99, "HSE06-D3(BJ)": 7.81}}]}, "structures": {"about": "Positions in Å of the reacting groups and the atoms that hold them, with the vacuum along +z. The slab is periodic in its plane, so two bonded atoms may be printed a cell apart. The minima and saddles are r²SCAN+rVV10's.", "the path's start": "Si76 -0.46 1.01 12.33; O98 3.39 -1.46 13.75; O100 -0.47 1.61 13.84; H103 -0.90 2.47 13.96; Si112 3.06 -1.62 15.30; N115 3.97 -0.59 16.24; N118 3.35 -3.23 15.79; O119 -0.81 -2.09 15.88; C120 0.29 -1.73 15.72; N121 1.40 -1.30 15.58; N122 1.44 2.22 16.08; H123 0.70 1.70 15.62; H124 1.65 1.77 16.96; H125 1.08 3.15 16.28", "saddle 1": "Si76 -0.42 1.10 12.35; O98 3.40 -1.71 13.93; O100 -0.17 1.66 13.87; H103 -0.51 2.54 14.08; Si112 3.42 -2.47 15.34; N115 4.12 -1.56 16.57; N118 4.35 -3.91 15.18; O119 0.05 -4.52 15.65; C120 0.96 -3.78 15.70; N121 1.87 -3.02 15.81; N122 1.64 -0.03 15.96; H123 0.90 0.41 15.43; H124 1.27 -0.23 16.88; H125 2.38 0.65 16.09", "saddle 2": "Si76 -0.43 1.02 12.39; O98 3.49 -1.42 13.76; O100 -0.27 1.57 13.92; H103 -0.52 2.48 14.11; Si112 3.37 -1.18 15.32; N115 4.45 0.12 15.70; N118 3.82 -2.32 16.48; O119 0.29 -4.90 15.23; C120 0.87 -3.83 15.19; N121 1.42 -2.78 15.14; N122 1.82 -0.21 15.54; H123 1.85 0.65 14.97; H124 1.06 -0.84 15.23; H125 1.64 0.06 16.51", "saddle 3": "Si76 -0.42 0.98 12.39; O98 3.18 -1.40 13.76; O100 -0.37 1.35 13.95; H103 -1.40 1.74 14.50; Si112 2.45 -1.24 15.17; N115 3.59 -1.15 16.41; N118 1.27 -2.39 15.49; O119 -4.15 0.59 15.88; C120 -3.31 1.30 15.44; N121 -2.49 2.07 15.02; N122 1.62 0.34 15.27; H123 0.72 0.61 14.68; H124 1.35 0.53 16.24; H125 2.30 1.09 15.00", "the path's end": "Si76 -0.38 0.97 12.35; O98 3.25 -1.45 13.77; O100 -0.31 1.39 13.92; H103 -1.76 2.02 14.80; Si112 2.56 -1.40 15.22; N115 3.79 -1.62 16.39; N118 1.46 -2.67 15.44; O119 -4.35 0.70 15.95; C120 -3.48 1.40 15.57; N121 -2.67 2.23 15.24; N122 1.71 0.07 15.42; H123 0.34 0.85 14.45; H124 1.31 0.20 16.34; H125 2.28 0.88 15.18"}, "notes_on_the_results": {"doubts": ["By intermediate 3, N121–H124 formed, and N122–H124 parted too. The equation doesn't show that, and the energies include it."]}, "run_times": ["search for the lowest product with the learned potential PET-MAD and D3(BJ), 2 runs (125 atoms): 411 to 788 s each on 16 vCPUs (AMD EPYC, Intel Xeon).", "first guesses at the step's saddles with the learned potential PET-MAD and D3(BJ), 2 runs (125 atoms): 549 to 794 s each on 16 vCPUs (AMD EPYC).", "relaxations with a learned potential, and not DFT, 3 runs (121 to 125 atoms): 51 to 58 s each on one shared H100.", "checks of the proposed structures with the learned potential PET-MAD and D3(BJ), 3 runs (125 atoms): 56 to 439 s each on 8 vCPUs (AMD EPYC, Intel Xeon).", "r²SCAN+rVV10 relaxation in VASP, with the learned potential PET-MAD choosing the steps, 16 runs (112 to 125 atoms): 322 to 1,350 s each on 32 vCPUs (AMD EPYC, Intel Xeon).", "r²SCAN+rVV10 single point in VASP, after a rough start in RPBE, 25 runs (112 to 125 atoms): 289 to 1,517 s each on 32 vCPUs (AMD EPYC, Intel Xeon).", "r²SCAN+rVV10 relaxation of a molecule in VASP, with the learned potential PET-MAD choosing the steps, 4 runs (4 to 13 atoms): 132 to 3,559 s each on 8 vCPUs (AMD EPYC).", "r²SCAN+rVV10 single point of a molecule in VASP, after a rough start in RPBE, 3 runs (4 to 13 atoms): 92 to 254 s each on 8 vCPUs (AMD EPYC, Intel Xeon).", "search for the step's paths with the learned potential PET-MAD and D3(BJ) (125 atoms): 5,850 s on 16 vCPUs (Intel Xeon).", "searches for saddles and their ends with a learned potential, and not DFT, 3 runs (125 atoms): 46 to 461 s each on one shared H100.", "turning groups about their bonds, with no energies: 3 s on 4 vCPUs (Intel Xeon).", "r²SCAN+rVV10 search for saddles and their ends in VASP, with the learned potential PET-MAD choosing the steps (125 atoms): 17,051 s on 32 vCPUs (AMD EPYC).", "rev-vdW-DF2 single point in VASP, after a rough start in RPBE, 8 runs (121 to 125 atoms): 396 to 1,113 s each on 16 vCPUs (AMD EPYC, Intel Xeon).", "RPBE single point in VASP, after a rough start in RPBE, 8 runs (121 to 125 atoms): 383 to 514 s each on 16 vCPUs (AMD EPYC, Intel Xeon).", "HSE06-D3(BJ) single point in VASP, after a rough start in RPBE, 8 runs (121 to 125 atoms): 517 to 1,888 s each on 32 vCPUs (AMD EPYC, Intel Xeon).", "rev-vdW-DF2 single point of a molecule in VASP, after a rough start in RPBE, 2 runs (4 atoms): 33 to 40 s each on 8 vCPUs (Intel Xeon).", "RPBE single point of a molecule in VASP, after a rough start in RPBE, 2 runs (4 atoms): 15 to 18 s each on 8 vCPUs (Intel Xeon).", "HSE06-D3(BJ) single point of a molecule in VASP, after a rough start in RPBE, 2 runs (4 atoms): 26 to 27 s each on 8 vCPUs (Intel Xeon).", "r²SCAN+rVV10 force constants by finite differences in VASP, 7 runs (121 to 125 atoms): 3,674 to 8,926 s each on 32 vCPUs (AMD EPYC, Intel Xeon).", "r²SCAN+rVV10 force constants by finite differences in VASP, 2 runs (4 atoms): 578 to 635 s each on 8 vCPUs (Intel Xeon)."]}